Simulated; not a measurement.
{"formula": "TiNiPd2", "space_group": "P4/mmm", "property": "optical response and colour of a metal", "method": {"name": "r²SCAN", "program": "dft", "known_error": "In our tests on 21 metals, its reflectance near 633 nm missed the measured one by 4 percentage points in the median, but by 19 to 28 in copper, TiN and AuAl₂, and in an earlier test by 38 in VN."}, "notes": ["The spectrum is that of independent particles, without local fields or spin–orbit coupling. The free electrons' damping isn't calculated, but taken as 0.1 eV. The transitions between bands are smeared by 0.1 eV, and their lifetimes, which would smooth peaks and dips, are left out.", "A reflectance is a flat surface's at normal incidence, and the colour is that of its mirror reflection in daylight. They and ε are means over polarisations. The film is free-standing and has that mean ε, and the sunlight is AM1.5G. The sphere is far smaller than the wavelength, and a value for a range is a mean over photon energy.", "The lowest plasmon is taken as the first energy at which ε₁ rises through zero with an ε₂ under 2, or under 5 if that zero is sharp. The strongest peak of energy loss can lie far higher. Over 8 eV ε₁ often grazes zero, so the plasmon can be many eV wide, and another zero could have counted. Its energy hasn't been tested against measurement."], "structure": {"cell": {"a": 3.821, "c": 3.749}, "sites": [["Ti", "1a", 0, 0, 0], ["Ni", "1c", 0.5, 0.5, 0], ["Pd", "2e", 0, 0.5, 0.5]], "relaxed_in": "r²SCAN", "starting_structure": "a calculated one from the Alexandria database"}, "values": {"unscreened_plasma_energy_of_free_electrons_eV": 2.62, "polarisation_of_plasmon_and_onset": "none, as they are those of the mean ε", "lowest_plasmon_eV": 10.14, "interband_onset_eV": null, "reflectance_percent": {"450 nm": 66, "550 nm": 68, "633 nm": 65, "650 nm": 65}, "permittivity_at_633_nm": {"ε1": 6.9, "ε2": 48}, "interband_ε2": {"0.5 eV": 3.8, "0.75 eV": 12, "1 eV": 27, "1.25 eV": 47, "1.5 eV": 55, "2 eV": 50, "3 eV": 21, "5 eV": 6.4}, "colour_CIELAB": {"L*": 86, "a*": -2, "b*": 1, "C*": 2}, "sunlight_absorbed_by_an_opaque_piece_percent": 36, "daylight_through_a_10_nm_film_percent": 8, "width_of_hyperbolic_range_eV": 0.0, "absorption_of_a_small_sphere_in_water_um2_per_um3": {"400 to 700 nm": 8.0, "700 to 1350 nm": 1.7}, "mean_interband_ε2_from_800_to_2500_nm": 30}, "ground_state": {"method": "r²SCAN", "program": "dft", "energy_above_hull_meV_per_atom": 51, "magnetic_order": "none"}, "notes_on_the_results": {"notes": ["The mean ε₁ first rises through zero at 0.37 eV, but with an ε₂ of 15 that is too damped to count as a plasmon. The lowest zero that is sharp, or has little loss, is the plasmon at 10.14 eV.", "Up to 8 eV, the mean ε₂ of the transitions between bands has a local peak of 59 at 1.6 eV. It is already over 1 at 0.3 eV, the lowest energy that is looked at, so no onset is given. A clear window, in which it stays under 1 just above the plasmon, is looked for only where the plasmon lies under 5 eV.", "The absorption of a small sphere of it in water has no strong, clear peak between 0.5 and 5 eV, but rises to 82 μm² per μm³ by 5 eV. The sphere's plasmon needs ε₁ near −3.5 and a small ε₂."]}, "run_times": {"this_property": ["r²SCAN single point with independent-particle optics (4 atoms, 1,024 k-points, 73 bands, k·p interpolation between the k-points): 61 s on 4 vCPUs (AMD EPYC)."]}}